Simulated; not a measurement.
{"formula": "Mg2NiGa8", "space_group": "P4/mmm", "property": "plasma frequency and Fermi velocity", "method": {"name": "r²SCAN", "program": "The DFT code and BoltzTraP2 26.3.1", "known_error": "In our tests on 28 metals, its plasma frequencies missed the measured ones by 13% in the median and were mostly too high, most of all in the magnets Fe and FeSn, at 1.7 and 2.6 times the measured."}, "notes": ["BoltzTraP2 interpolated the bands from 1768 irreducible k-points. The sums over the Fermi surface are at 300 K, without spin–orbit coupling. The plasma frequency is Drude's, unscreened. All electrons are taken to have one mean free path λ, which isn't calculated. Correlations that make electrons heavier are left out."], "values": {"plasma_frequency_eV": 7.28, "rms_fermi_velocity_1e5_m_per_s": 10.1, "resistivity_times_mean_free_path_1e-16_ohm_m2": 10.0, "lowest_plasma_frequency_eV": 6.52, "highest_plasma_frequency_eV": 7.63, "resistivity_times_mean_free_path_along_best_axis_1e-16_ohm_m2": 9.33, "resistivity_times_mean_free_path_along_worst_axis_1e-16_ohm_m2": 11.7}, "structure": {"cell": {"a": 4.131, "c": 10.809}, "sites": [["Mg", "2g", 0, 0, 0.3089], ["Ni", "1a", 0, 0, 0], ["Ga", "2e", 0, 0.5, 0.5], ["Ga", "2h", 0.5, 0.5, 0.3028], ["Ga", "4i", 0, 0.5, 0.1232]], "relaxed_in": "r²SCAN", "starting_structure": "a calculated one from the Alexandria database"}, "ground_state": {"method": "r²SCAN", "program": "dft", "energy_above_hull_meV_per_atom": 77, "magnetic_order": "none"}, "notes_on_the_results": {"notes": ["The plasma frequency is 7.63 eV in the ab plane and 6.52 along c, with a root mean square of 7.28. On their own k-mesh, these sums have 0.33 states per eV and atom at the Fermi level.", "The resistivity times λ is 9.33 × 10⁻¹⁶ Ω m² in the ab plane and 11.7 along c, with a harmonic mean of 10.0."]}, "run_times": {"this_property": ["r²SCAN single point with band energies (11 atoms, 256 k-points, bands at 50 k-points): 23 s on 4 vCPUs (AMD EPYC).", "r²SCAN single point with band energies, 8 runs (11 atoms, 256 k-points): from 11 s (bands at 276 k-points) to 36 s (bands at 1,768 k-points) on 16 vCPUs (AMD EPYC), summing to 2.2 min.", "BoltzTraP2, band interpolation and Boltzmann transport, 5 runs (11 atoms): from 14 s (8 bands, 276 irreducible k-points) to 34 s (8 bands, 1,768 irreducible k-points) on 4 vCPUs (AMD EPYC), summing to 1.7 min.", "Together these used 44 vCPU-minutes."]}}